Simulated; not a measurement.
{"formula": "K2CuSi4O10", "space_group": "P2_1/m", "property": "altermagnetism and spin splitting", "method": {"name": "r²SCAN+U (U = 3 eV on Cu)", "program": "dft", "known_error": "Its classing of a given order agreed with a second analysis for all 137 antiferromagnets in our tests, so it is as sure as the calculated order and structure."}, "notes": ["These values belong to the calculated collinear order, which may well not be the real one, and another order would have others.", "The remaining notes are on the crystal's structure and ground state.", "In our tests on ten oxides and oxychlorides of divalent Cu, the gap in r²SCAN with a U missed measured ones by 0.4 eV on average, and was from 1.0 too narrow to 0.4 too wide.", "r²SCAN+U can choose the wrong magnetic order, or give one to a crystal that really has none."], "caution": "Some of these results are doubtful; see the notes after them.", "values": {"is_altermagnet": false, "largest_spin_moment_within_a_sphere_μB": 0.74, "best_other_order_less_best_altermagnet_meV_per_magnetic_atom": -0.2}, "structure": {"cell": {"a": 11.054, "b": 8.245, "c": 11.303, "beta": 111}, "sites": [["K", "2e", 0.0227, 0.25, 0.4563], ["K", "2e", 0.4177, 0.25, 0.4131], ["K", "2e", 0.536, 0.25, 0.0294], ["K", "2e", 0.9435, 0.25, 0.0577], ["Cu", "4f", 0.211, 0.5041, 0.7868], ["Si", "4f", 0.0967, 0.5559, 0.2616], ["Si", "4f", 0.2475, 0.0589, 0.0877], ["Si", "4f", 0.2728, 0.558, 0.5357], ["Si", "4f", 0.4865, 0.0655, 0.7507], ["O", "2e", 0.2067, 0.25, 0.0635], ["O", "2e", 0.5439, 0.25, 0.768], ["O", "2e", 0.6905, 0.25, 0.4621], ["O", "2e", 0.9211, 0.25, 0.7264], ["O", "4f", 0.0295, 0.5426, 0.7506], ["O", "4f", 0.1407, 0.5227, 0.14], ["O", "4f", 0.1752, 0.515, 0.605], ["O", "4f", 0.2188, 0.0036, 0.3882], ["O", "4f", 0.2504, 0.5346, 0.9671], ["O", "4f", 0.3882, 0.0562, 0.205], ["O", "4f", 0.3946, 0.031, 0.8276], ["O", "4f", 0.4144, 0.033, 0.5977]], "relaxed_in": "r²SCAN+U (U = 3 eV on Cu)", "starting_structure": "a measured one from the Crystallography Open Database"}, "ground_state": {"method": "r²SCAN+U", "program": "dft", "energy_above_hull_meV_per_atom": 0, "magnetic_order": "antiferromagnetic", "kind_of_order_is_decided_in_this_method": false}, "notes_on_the_results": {"notes": ["In the calculated order, spins are opposed in all of the Cu–Cu pairs at 4.05 Å and in all at 4.19 Å. The real crystal's pattern can be another.", "It isn't an altermagnet, since an inversion takes one spin's atoms to the other's, which makes the two spins' bands the same at every k-point. Of the orders that were searched, the best altermagnet lies within 0.5 meV per Cu of it, which is too close to rank. That compares the best order of each sort on the structure and k-points of the search's rougher runs, and so leaves out what each gains by relaxing. The two oppose about the same shares of the near pairs of spins, so a list of orders by those shares may show them as one.", "The remaining notes are on the crystal's structure and ground state.", "The magnetic order is undecided, since the lowest states are too close to rank with confidence.", "The gap depends on the order: in r²SCAN+U and on the same k-points, another state, with a net moment of 0.5 μB per formula unit, has a gap that is 0.11 eV narrower."]}}